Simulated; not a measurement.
{"formula": "Cs2Tl3AgF12", "space_group": "R-3m", "property": "orbital make-up of the electronic states", "method": {"name": "r²SCAN, with Löwdin's projections of the states", "program": "our DFT code", "known_error": "In our tests on 61 crystals, our DFT code and VASP agreed within 0.05 eV on a centre and 1 point on a share nine times in ten, but another choice of orbitals often changes a share by 10 to 60% of itself, and typically moves a centre by 0.1 eV, or by 0.3 for an early metal's d and 0.7 for a metal's p."}, "notes": ["Our DFT code projects the states on free atoms' orbitals, made orthogonal by Löwdin's method, and our own script averages over energy, so counts and shares are approximate.", "A shell's centre is the mean energy of the middle 80% of its filled states, over all its element's atoms, and its marks are the means around their 10% and 90% points. Its count includes its share of the bonds, so a formally empty shell has one too.", "What a shell has below the lowest energy that is counted, as in the 2s bands of N, O and F, is left out, so its count can be short.", "Energies are from the valence-band top, and states are counted down to −12 eV, or −17 for Cs 5p and Tl 6s. A shell may have gaps between its marks, so its centre is a mean and needn't be a level. Weight in a distant band can pull a mark far out, and the centre too.", "The shares of the highest filled and the lowest empty state are means over any states that are degenerate with them. Those within 0.3 eV can differ, since a flatter band nearby can outweigh that state.", "The rest of the states lies in shells that aren't named, such as most elements' outer s, or in no orbital, as between the atoms. Most metals' empty p shells aren't projected on, so their neighbours' counts and shares take in part of that weight.", "The empty d shell of Cs isn't projected on, so the other atoms' shares take in part of that weight.", "These states are calculated without spin–orbit coupling, which would split Cs 5p and Tl 6p.", "The remaining notes are on the crystal's structure and ground state.", "r²SCAN puts Cu's and Ag's filled d levels too high, so such a compound's gap is typically 1 to 2 eV too narrow, and can close.", "With spin–orbit coupling a gap in r²SCAN is usually too narrow, so it needn't be nearer the real one than the gap without."], "structure": {"cell": {"a": 8.298, "c": 18.138}, "sites": [["Cs", "6c", 0, 0, 0.3808], ["Tl", "9d", 0.5, 0, 0.5], ["Ag", "3a", 0, 0, 0], ["F", "18h", 0.1354, 0.8646, 0.1743], ["F", "18h", 0.1589, 0.8411, 0.948]], "relaxed_in": "r²SCAN", "starting_structure": "a calculated one from the Alexandria database"}, "values": {"filled_shells": {"Cs 5p": {"electrons_per_atom": 6.0, "centre_eV": -6.85, "lower_mark_eV": -7.1, "upper_mark_eV": -6.6}, "Tl 6s": {"electrons_per_atom": 0.6, "centre_eV": -6.58, "lower_mark_eV": -7.2, "upper_mark_eV": -4.9}, "Tl 6p": {"electrons_per_atom": 0.5, "centre_eV": -4.44, "lower_mark_eV": -6.0, "upper_mark_eV": -3.3}, "Ag 4d": {"electrons_per_atom": 9.9, "centre_eV": -0.58, "lower_mark_eV": -2.2, "upper_mark_eV": 0.0}, "F 2p": {"electrons_per_atom": 5.6, "centre_eV": -3.51, "lower_mark_eV": -5.6, "upper_mark_eV": -2.5}}, "shares_within_0.3_eV_of_the_valence_band_top_percent": {"Ag 4d": 81, "F 2p": 17, "the rest": 1}, "shares_within_0.3_eV_of_the_conduction_band_bottom_percent": {"Tl 6s": 42, "F 2p": 26, "Tl 6p": 1, "the rest": 31}, "shares_of_the_highest_filled_state_percent": {"Ag 4d": 79, "F 2p": 19, "Tl 6s": 1, "the rest": 1}, "shares_of_the_lowest_empty_state_percent": {"Tl 6s": 40, "F 2p": 24, "the rest": 36}}, "ground_state": {"method": "r²SCAN", "program": "our DFT code", "energy_above_hull_meV_per_atom": 46, "magnetic_order": "none"}, "notes_on_the_results": {"notes": ["The highest energy at which Cs 5p holds most of the states is −6.69 eV, with no empty range between that and the next filled states."]}, "run_times": {"this_property": ["Our DFT code, r²SCAN single point with density of states (18 atoms, 4×4×4 k-mesh, 9×9×9 k-mesh for the density of states): 30 s on 16 vCPUs (Intel Xeon)."]}}